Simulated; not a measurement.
{"formula": "C24H26N4S2", "space_group": "P-1", "property": "orbital make-up of the electronic states", "method": {"name": "r²SCAN+rVV10, with Löwdin's projections of the states", "program": "our DFT code", "known_error": "In our tests on 61 crystals, our DFT code and VASP agreed within 0.05 eV on a centre and 1 point on a share nine times in ten, but another choice of orbitals often changes a share by 10 to 60% of itself, and typically moves a centre by 0.1 eV, or by 0.3 for an early metal's d and 0.7 for a metal's p."}, "notes": ["Our DFT code projects the states on free atoms' orbitals, made orthogonal by Löwdin's method, and our own script averages over energy, so counts and shares are approximate.", "A shell's centre is the mean energy of the middle 80% of its filled states, over all its element's atoms, and its marks are the means around their 10% and 90% points. Its count includes its share of the bonds, so a formally empty shell has one too.", "Energies are from the valence-band top, and states are counted down to −12 eV. A shell may have gaps between its marks, so its centre is a mean and needn't be a level. Weight in a distant band can pull a mark far out, and the centre too.", "The shares of the highest filled and the lowest empty state are means over any states that are degenerate with them. Those within 0.3 eV can differ, since a flatter band nearby can outweigh that state.", "The rest of the states lies in shells that aren't named, such as most elements' outer s, or in no orbital, as between the atoms.", "The remaining notes are on the crystal's structure and ground state.", "In a crystal of molecules, the gap in r²SCAN+rVV10 was typically 35 to 45% narrower than by G₀W₀ in our tests."], "caution": "Some of these results are doubtful; see the notes after them.", "values": {"filled_shells": {"C 2p": {"electrons_per_atom": 2.9, "centre_eV": -5.01, "lower_mark_eV": -9.6, "upper_mark_eV": -1.6}, "H 1s": {"electrons_per_atom": 0.7, "centre_eV": -5.26, "lower_mark_eV": -10.1, "upper_mark_eV": -2.5}, "N 2p": {"electrons_per_atom": 3.6, "centre_eV": -3.72, "lower_mark_eV": -9.4, "upper_mark_eV": -0.8}, "S 3p": {"electrons_per_atom": 3.8, "centre_eV": -3.77, "lower_mark_eV": -7.6, "upper_mark_eV": -1.6}}, "shares_within_0.3_eV_of_the_valence_band_top_percent": {"C 2p": 78, "N 2p": 12, "S 3p": 7, "H 1s": 1, "the rest": 1}, "shares_within_0.3_eV_of_the_conduction_band_bottom_percent": {"C 2p": 54, "S 3p": 21, "N 2p": 21, "the rest": 4}, "shares_of_the_highest_filled_state_percent": {"C 2p": 74, "N 2p": 15, "S 3p": 9, "H 1s": 1, "the rest": 1}, "shares_of_the_lowest_empty_state_percent": {"C 2p": 55, "S 3p": 22, "N 2p": 19, "the rest": 3}}, "structure": {"cell": {"a": 5.228, "b": 8.713, "c": 11.677, "alpha": 92.86, "beta": 78.04, "gamma": 79.21}, "sites": [["C", "2i", 0.0247, 0.2263, 0.2377], ["C", "2i", 0.0785, 0.9509, 0.3375], ["C", "2i", 0.1244, 0.4682, 0.4596], ["C", "2i", 0.075, 0.1819, 0.9256], ["C", "2i", 0.1621, 0.9428, 0.6294], ["C", "2i", 0.1945, 0.7991, 0.6792], ["C", "2i", 0.2565, 0.1115, 0.2101], ["C", "2i", 0.2419, 0.3063, 0.9319], ["C", "2i", 0.3011, 0.3782, 0.8155], ["C", "2i", 0.4451, 0.4391, 0.2983], ["C", "2i", 0.4425, 0.6832, 0.644], ["C", "2i", 0.4483, 0.514, 0.8209], ["H", "2i", 0.0198, 0.3355, 0.1976], ["H", "2i", 0.1134, 0.7691, 0.098], ["H", "2i", 0.1039, 0.8385, 0.3747], ["H", "2i", 0.0288, 0.1308, 0.009], ["H", "2i", 0.1398, 0.3984, 1.0027], ["H", "2i", 0.1158, 0.4175, 0.7858], ["H", "2i", 0.1818, 0.0877, 0.8577], ["H", "2i", 0.3245, 0.9728, 0.5664], ["H", "2i", 0.3201, 0.6146, 0.8779], ["H", "2i", 0.4276, 0.1308, 0.1457], ["H", "2i", 0.3798, 0.5244, 0.14], ["H", "2i", 0.4314, 0.2539, 0.9537], ["H", "2i", 0.4236, 0.2857, 0.7494], ["N", "2i", 0.2043, 0.5228, 0.3584], ["N", "2i", 0.2878, 0.9759, 0.2586], ["S", "2i", 0.3443, 0.3097, 0.4897]], "relaxed_in": "r²SCAN+rVV10", "starting_structure": "a measured one from the Crystallography Open Database"}, "ground_state": {"method": "r²SCAN+rVV10", "program": "our DFT code", "energy_above_hull_meV_per_atom": 170, "magnetic_order": "none"}, "notes_on_the_results": {"notes": ["What a shell has below the lowest energy that is counted, as in the 2s bands of N, O and F, is left out, so its count can be short. That limit may run through a band here, so the marks and centres of H 1s may depend on it.", "The remaining notes are on the crystal's structure and ground state.", "The crystal's relaxation moved far from the starting structure.", "Its volume ends 9% smaller and its cell's b ends 6% shorter than in the measured structure from which it began. The calculation leaves out thermal and zero-point expansion."]}, "run_times": {"this_property": ["Our DFT code, r²SCAN+rVV10 single point with density of states (56 atoms, 45 k-points, 385-point k-mesh for the density of states): 1.9 min on 16 vCPUs (Intel Xeon)."]}}